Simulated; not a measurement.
{"formula": "Ba2MnF6", "space_group": "P-3m1", "property": "refractive index and optical absorption", "method": {"name": "r²SCAN+U by independent particles, moved to HSE06's gap, without excitons, local fields, phonons or spin–orbit coupling", "program": "dft", "known_error": "We have no test on magnets, and in our tests on 54 other crystals with direct gaps over 1.2 eV, it missed the refractive index measured below the gap by 3% on average."}, "notes": ["In a magnet one shift for all transitions is crude, and those within an ion's own shell, which colour many such crystals, are missing.", "The onsets share the error of HSE06's gap. We have no test on such salts of divalent manganese, and in our tests on ten ionic halides without moments, to which it gave 4 to 6 eV, HSE06 was 1.1 to 2.6 eV narrower than the measured band gap.", "The remaining notes are on the crystal's structure and ground state.", "In our tests on five chlorides and bromides, the gap in r²SCAN with a U was up to 1.5 eV too narrow. We have tested no fluoride, whose gap may be several eV too narrow.", "r²SCAN+U can choose the wrong magnetic order, or give one to a crystal that really has none."], "caution": "The crystal's structure or ground state is in some doubt; see the notes after the results.", "structure": {"cell": {"a": 5.949, "c": 4.426}, "sites": [["Ba", "2d", "1/3", "2/3", 0.2677], ["Mn", "1a", 0, 0, 0], ["F", "6i", 0.1768, 0.8232, 0.7619]], "relaxed_in": "r²SCAN+U (U = 1.7 eV on Mn)", "starting_structure": "a calculated one from the Alexandria database"}, "values": {"refractive_index_at_long_wavelengths": 1.58, "electronic_permittivity": 2.51, "refractive_index_at_589_nm": 1.6, "refractive_index_at_589_nm_by_polarisation": {"across c": 1.59, "along c": 1.6}, "birefringence_at_long_wavelengths": 0.003, "birefringence_at_589_nm": 0.003, "abbe_number": 80, "onset_of_direct_absorption_at_1_per_μm_eV": 6.32, "onset_above_band_gap_eV": 0.38, "onset_of_direct_absorption_at_10_per_μm_eV": 9.12, "direct_absorption_at_589_nm_per_μm": 0, "efficiency_of_an_ideal_solar_cell_0.5_μm_thick_by_direct_absorption_percent": 0.0}, "ground_state": {"method": "r²SCAN+U", "program": "dft", "energy_above_hull_meV_per_atom": 12, "magnetic_order": "antiferromagnetic", "kind_of_order_is_decided_in_this_method": false}, "notes_on_the_results": {"notes": ["Every transition is moved up by 1.00 eV, which makes the least direct gap 5.94 eV, as in HSE06. That is also its band gap, to within 0.02 eV.", "The transition across r²SCAN+U's least direct gap is forbidden or nearly so: its Kane energy 2|p|²/m is under 0.01 eV. The first transition at that point whose mean Kane energy is 1 eV or more lies 2.91 eV higher.", "Direct absorption that is under 1 per μm, but can still matter in a thick piece, begins at the least direct gap of 5.94 eV.", "Some polarisation reaches 1 per μm at 6.30 eV, and at 6.39 eV all of them do, a spread of 0.09 eV. By axis, it is first reached at 6.31 eV across c and 6.33 eV along c.", "Up to 13 eV, the mean ε₂, smoothed, has peaks of 0.30 at 7.6 eV and 3.4 at 11.3 eV.", "The remaining notes are on the crystal's structure and ground state.", "The magnetic order is undecided, since the lowest states are too close to rank with confidence.", "The gap depends on the order: in r²SCAN+U and on the same k-points, another state, with a net moment of 5.0 μB per formula unit, has a gap that is 0.17 eV narrower."]}, "run_times": {"this_property": ["HSE06 single point with band energies (18 atoms, 30 k-points, bands at 6 k-points, spin-polarised): 38 s on 16 vCPUs (AMD EPYC).", "r²SCAN+U single point with independent-particle optics, 2 runs (18 atoms, 240 k-points, spin-polarised): 65 s (1 k-point for the optics, 66 empty bands) and 51 min (87 empty bands) on 16 vCPUs (AMD EPYC).", "Together these used 14 vCPU-hours."]}}